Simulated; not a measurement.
{"formula": "SrV2O6", "space_group": "P-31m", "property": "refractive index and optical absorption", "method": {"name": "r²SCAN by independent particles, moved to HSE06's gap, without excitons, local fields, phonons or spin–orbit coupling", "program": "dft", "known_error": "In our tests on 54 crystals with direct gaps over 1.2 eV, it missed the refractive index measured below the gap by 3% on average, while Abbe numbers were about a quarter too high, and absorption near the edge was often only half the measured."}, "notes": ["The onsets share the error of HSE06's gap. In our tests on 25 oxides of early transition metals to which it gave 2 to 4 eV, HSE06 missed the measured gap, mostly an edge of absorption, by 0.4 eV on average, and was usually too wide.", "Coordinates of k are in the reciprocal axes of the conventional cell.", "The remaining notes are on the crystal's structure and ground state.", "The gap in r²SCAN is typically 20 to 30% too narrow, by our tests."], "structure": {"cell": {"a": 4.973, "c": 5.33}, "sites": [["Sr", "1a", 0, 0, 0], ["V", "2d", "1/3", "2/3", 0.5], ["O", "6k", 0.3969, 0, 0.2993]], "relaxed_in": "r²SCAN", "starting_structure": "a calculated one from the Open Quantum Materials Database"}, "values": {"refractive_index_at_long_wavelengths": 2.36, "electronic_permittivity": 5.55, "refractive_index_at_589_nm": 2.52, "refractive_index_at_589_nm_by_polarisation": {"across c": 2.62, "along c": 2.32}, "birefringence_at_long_wavelengths": 0.219, "birefringence_at_589_nm": 0.296, "abbe_number": 9.8, "onset_of_direct_absorption_at_1_per_μm_eV": 3.06, "onset_above_band_gap_eV": 0.06, "onset_of_direct_absorption_at_10_per_μm_eV": 3.38, "direct_absorption_at_589_nm_per_μm": 0, "efficiency_of_an_ideal_solar_cell_0.5_μm_thick_by_direct_absorption_percent": 3.8}, "ground_state": {"method": "r²SCAN", "program": "dft", "energy_above_hull_meV_per_atom": 80, "magnetic_order": "none"}, "notes_on_the_results": {"notes": ["Every transition is moved up by 1.07 eV, which makes the least direct gap 3.06 eV, as in HSE06. The band gap in HSE06 is 2.99 eV, and without phonons nothing is absorbed between the two.", "The transition across r²SCAN's least direct gap, at a point near k = (0.67, −0.33, 0.09), is weak: its Kane energy 2|p|²/m is 0.63 eV, as a mean over polarisations (0.95 across c and 0.00 along c). That is summed over the 2 transitions within about 0.03 eV of the lowest. No transition at that point up to 3.0 eV higher has a mean Kane energy of 1 eV.", "Some polarisation reaches 1 per μm at 3.06 eV, and at 3.39 eV all of them do, a spread of 0.33 eV. By axis, it is first reached at 3.06 eV across c and 3.39 eV along c.", "Up to 10 eV, the mean ε₂, smoothed, has peaks of 8.4 at 4.5 eV and 10 at 7.8 eV.", "Sunlight (AM1.5G) offers 1.9 mA/cm² above the band gap of 2.99 eV, of which a film 500 nm thick on a mirror, with no reflection at its front, absorbs 1.5 by direct transitions. With only the radiative loss of a perfect absorber with that gap, a film's efficiency would be 3.8%.", "The remaining notes are on the crystal's structure and ground state.", "The crystal lies 80 meV per atom above another structure of this formula, a measured one (COD 1540209) in space group Pnma."]}, "run_times": {"this_property": ["HSE06 single point with band energies (9 atoms, 96 k-points, bands at 2 k-points): 12 s on 16 vCPUs (AMD EPYC).", "r²SCAN single point with independent-particle optics, 2 runs (9 atoms, 150 k-points): 8 s (1 k-point for the optics, 29 empty bands) and 8.1 min (41 empty bands) on 4 vCPUs (AMD EPYC).", "Together these used 36 vCPU-minutes."]}}